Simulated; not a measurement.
{"formula": "SrGa2Te4", "space_group": "I422", "property": "band gap under pressure", "method": {"name": "r²SCAN+rVV10, from cells of slightly less and more volume with the shape and atoms relaxed, at 0 K", "program": "dft", "known_error": "In our tests of r²SCAN on nine mostly stiff crystals without moments, the gap's dE/d ln V was on average 1.0 eV from the measured one and its dE/dP 7 meV per GPa, though a soft crystal's error per GPa can be many times that."}, "notes": ["The slopes leave out spin–orbit coupling, which can change them.", "The remaining notes are on the crystal's structure and ground state.", "Without spin–orbit coupling, a narrow gap in r²SCAN+rVV10 of a compound of Sb, Te, Hg or Tl can be too wide as well as too narrow.", "With spin–orbit coupling a gap in r²SCAN+rVV10 is usually too narrow, so it needn't be nearer the real one than the gap without."], "caution": "The crystal's structure or ground state is in some doubt; see the notes after the results.", "values": {"gap_slope_with_pressure_meV_per_GPa": -108, "gap_slope_with_log_volume_eV": 3.1, "least_direct_gap_slope_with_log_volume_eV": 1.27, "hydrostatic_bulk_modulus_GPa": 28.8}, "structure": {"cell": {"a": 8.256, "c": 6.685}, "sites": [["Sr", "2a", 0, 0, 0], ["Ga", "4c", 0, 0.5, 0], ["Te", "8j", 0.1747, 0.6747, 0.25]], "relaxed_in": "r²SCAN+rVV10", "starting_structure": "a calculated one from the Materials Project"}, "ground_state": {"method": "r²SCAN+rVV10", "program": "dft", "energy_above_hull_meV_per_atom": 11, "band_gap_eV": 0.55, "band_gap_with_spin_orbit_eV": 0.37, "magnetic_order": "none"}, "notes_on_the_results": {"notes": ["With 2% less and more volume (steps of 0.02 in ln V), and the shape and atoms relaxed, the pressure changes by +0.60 and −0.55 GPa, which is a bulk modulus of 28.8 GPa. Each 1% of volume changes a by 0.40% and c by 0.21%.", "The r²SCAN+rVV10 gap changes by −62 meV when squeezed and by +62 meV when stretched, so dE/d ln V is 3.10 eV and dE/dP is −107.6 meV per GPa.", "The least direct gap changes by −25 meV when squeezed and by +26 meV when stretched, so its dE/d ln V is 1.27 eV and its dE/dP is −43.9 meV per GPa.", "The remaining notes are on the crystal's structure and ground state.", "The crystal lies 11 meV per atom above another structure of this formula, a measured one (COD 1536651) in space group Cccm."]}, "run_times": {"this_property": ["r²SCAN+rVV10 relaxation in a fixed cell, 5 runs (7 atoms, 192 k-points): from 8 s (1 step) to 14 s (3 steps) on 16 vCPUs (AMD EPYC), summing to 49 s.", "r²SCAN+rVV10 single point with band energies, 3 runs (7 atoms, 96 k-points, bands at 25 k-points): 16 s each on 4 vCPUs (AMD EPYC), summing to 48 s.", "Together these used 16 vCPU-minutes."]}}